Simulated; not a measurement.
{"formula": "KGdMnSe3", "space_group": "Cmcm", "property": "altermagnetism and spin splitting", "method": {"name": "r²SCAN+rVV10", "program": "dft", "known_error": "Its classing of a given order agreed with a second analysis for all 137 antiferromagnets in our tests, so it is as sure as the calculated order and structure."}, "notes": ["These values belong to the calculated collinear order, which may well not be the real one, and another order would have others.", "The remaining notes are on the crystal's structure and ground state.", "Without a U, the gap in r²SCAN+rVV10 of a compound with moments on an open d shell can be several times too narrow.", "r²SCAN+rVV10 can choose the wrong magnetic order, or give one to a crystal that really has none."], "caution": "The crystal's structure or ground state is in some doubt; see the notes after the results.", "structure": {"cell": {"a": 4.177, "b": 14.373, "c": 11.067}, "sites": [["K", "4c", 0, 0.255, 0.25], ["Gd", "4a", 0, 0, 0], ["Mn", "4c", 0, 0.5366, 0.25], ["Se", "4c", 0, 0.9343, 0.25], ["Se", "8f", 0, 0.3694, 0.5627]], "relaxed_in": "r²SCAN+rVV10", "starting_structure": "a calculated one from the Open Quantum Materials Database"}, "values": {"is_altermagnet": false, "largest_spin_moment_within_a_sphere_μB": 6.99, "best_other_order_less_best_altermagnet_meV_per_magnetic_atom": -14}, "ground_state": {"method": "r²SCAN+rVV10", "program": "dft", "energy_above_hull_meV_per_atom": 23, "magnetic_order": "antiferromagnetic"}, "notes_on_the_results": {"notes": ["In the calculated order, Mn spins are opposed in all of the Mn–Mn pairs at 4.18 Å and in none at 5.63 Å. In the calculated order, Gd spins are opposed in all of the Gd–Gd pairs at 4.18 Å and in all at 5.53 Å. The real crystal's pattern can be another.", "It isn't an altermagnet, since a translation takes one spin's atoms to the other's, which makes the two spins' bands the same at every k-point. Of the orders that were searched, the best altermagnet lies 14 meV per Gd or Mn atom higher. That compares the best order of each sort on the structure and k-points of the search's rougher runs, and so leaves out what each gains by relaxing.", "The remaining notes are on the crystal's structure and ground state.", "In its magnetic order, a distortion shifts atoms by up to 0.01 Å, which is averaged out in the structure that is given."]}}